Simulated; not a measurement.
{"formula": "Sr2Zn(OH)6", "space_group": "P2_1/c", "property": "Seebeck coefficient against doping and temperature", "of": {"carriers": "electrons"}, "method": {"name": "Boltzmann equation at a constant relaxation time, on r²SCAN's bands with spin–orbit coupling", "program": "The DFT code and BoltzTraP2 26.3.1", "known_error": "In our only tests with gaps over 1 eV in r²SCAN, on three oxides and TiCoSb, whose gaps reach 2.2 eV, it fell short of all 14 measured coefficients, typically by a third. Our checks add no k-points between the lines that a note describes, so a value can occasionally be off by several times what they show, above all where many bands cross near an edge, as in a supercell."}, "notes": ["Each mass is that of one parabolic band with as many electrons and the same conductivity or Seebeck coefficient.", "The values without an axis are for grains of all orientations side by side. In so low a symmetry the axes are the conductivity's principal ones, which are found anew at each doping and temperature.", "While one sign of carrier conducts, the coefficient depends on how the relaxation time changes with energy, and not on its length. The second set of values has scattering in proportion to the density of states, which in doped crystals missed measurements by more, nearly always falling short, and sometimes had the wrong sign.", "The highest power factor is sought among the dopings of 10¹⁷ to 10²¹ per cm³ that give the coefficient the carriers' own sign, and leave the Fermi level within 0.5 eV of the gap.", "Doping only moves the Fermi level in the static crystal's bands, which is crude at 10²¹ per cm³. Phonon drag and polarons are left out, and whether the crystal can be so doped or so heated isn't calculated.", "The remaining notes are on the crystal's structure and ground state.", "The gap in r²SCAN is typically 20 to 30% too narrow, by our tests."], "caution": "Some of these results are doubtful; see the notes after them.", "values": {"net_doping_per_cm3": [1e+18, 1e+19, 1e+20, 1e+21], "seebeck_coefficient_microvolt_per_K": {"300 K": [-379, -191, -57, null], "600 K": [-470, -275, -107, null], "900 K": [-523, -327, -147, null]}, "seebeck_coefficient_with_scattering_by_density_of_states_microvolt_per_K": {"300 K": [-335, -152, -36, null], "600 K": [-423, -230, -73, null], "900 K": [-474, -279, -106, null]}, "seebeck_coefficient_by_axis_microvolt_per_K": {"best conducting": {"300 K": [-379, -191, -58, null], "600 K": [-470, -275, -108, null], "900 K": [-523, -327, -147, null]}, "second": {"300 K": [-379, -191, -57, null], "600 K": [-469, -274, -107, null], "900 K": [-522, -326, -146, null]}, "third": {"300 K": [-380, -191, -57, null], "600 K": [-470, -275, -107, null], "900 K": [-523, -327, -147, null]}}, "conductivity_over_relaxation_time_1e18_per_ohm_m_s": {"300 K": [0.067, 0.67, 6.4, null], "600 K": [0.066, 0.65, 6.3, null], "900 K": [0.064, 0.64, 6.2, null]}, "conductivity_over_relaxation_time_by_axis_1e18_per_ohm_m_s": {"best conducting": {"300 K": [0.068, 0.68, 6.5, null], "600 K": [0.066, 0.66, 6.4, null], "900 K": [0.065, 0.65, 6.3, null]}, "second": {"300 K": [0.068, 0.67, 6.4, null], "600 K": [0.066, 0.66, 6.3, null], "900 K": [0.064, 0.64, 6.2, null]}, "third": {"300 K": [0.066, 0.66, 6.3, null], "600 K": [0.065, 0.64, 6.2, null], "900 K": [0.063, 0.63, 6.1, null]}}, "fermi_level_above_the_conduction_band_bottom_eV": {"300 K": [-0.05, 0.02, 0.18, null], "600 K": [-0.15, -0.02, 0.17, null], "900 K": [-0.28, -0.09, 0.15, null]}, "conductivity_mass_in_electron_masses": {"300 K": [0.42, 0.42, 0.44, null], "600 K": [0.43, 0.43, 0.45, null], "900 K": [0.44, 0.44, 0.45, null]}, "seebeck_mass_in_electron_masses": {"300 K": [0.41, 0.41, 0.42, null], "600 K": [0.42, 0.42, 0.42, null], "900 K": [0.42, 0.42, 0.42, null]}, "highest_power_factor_over_relaxation_time_1e10_W_per_m_K2_s": {"300 K": 2.7, "600 K": 7.4, "900 K": 13}, "doping_at_that_power_factor_per_cm3": {"300 K": 2e+19, "600 K": 7e+19, "900 K": 1e+20}, "seebeck_coefficient_at_that_power_factor_microvolt_per_K": {"300 K": -134, "600 K": -133, "900 K": -134}, "gap_of_these_bands_eV": 4.18}, "structure": {"cell": {"a": 5.716, "b": 6.184, "c": 9.849, "beta": 124.78}, "sites": [["Sr", "4e", 0.2812, 0.0753, 0.746], ["Zn", "2a", 0, 0, 0], ["O", "4e", 0.1415, 0.0314, 0.2473], ["O", "4e", 0.2172, 0.7191, 0.0484], ["O", "4e", 0.3878, 0.2107, 0.0556], ["H", "4e", 0.2906, 0.5755, 0.8093], ["H", "4e", 0.3029, 0.7177, 0.9874], ["H", "4e", 0.2868, 0.1818, 0.469]], "relaxed_in": "r²SCAN", "starting_structure": "a measured one from the Crystallography Open Database"}, "ground_state": {"method": "r²SCAN", "program": "dft", "energy_above_hull_meV_per_atom": 0, "magnetic_order": "none"}, "notes_on_the_results": {"notes": ["The bands have a gap of 4.18 eV, against a gap of 4.18 eV without spin–orbit coupling.", "Within 0.3 eV of their bottom, the conduction bands have minima at Γ (one valley).", "The sums count the calculated bands' states within 1.2 eV of the band edges, with BoltzTraP2's limit on the Fermi function's argument (fd._FD_XMAX) set to 60. For the second set, our script finds the mean squared velocity at each energy in bins of 0.005 meV, on up to eight randomly shifted k-meshes.", "BoltzTraP2 interpolated the bands from 844 k-points that symmetry leaves distinct, and misses further points near the edges by about 1 meV. The crystal's lattice planes lie up to 8.1 Å apart, so each k-point near a band edge was put on a line of 16 across the zone, at right angles to those planes. As a check, the sums were repeated with lines of half as many, and with a Fourier series that is smoother from one line to the next, each time with other random shifts. That changes the given tables of Seebeck coefficients and conductivities by 4% or less, with a coefficient's size taken as at least 86 μV/K and at most 500.", "A null Seebeck coefficient at one doping is where the Fermi level would lie over 0.5 eV beyond the gap, which wasn't calculated."]}, "run_times": {"this_property": ["r²SCAN+SOC single point with band energies, 3 runs (30 atoms, 36 k-points): from 24 s (bands at 45 k-points) to 52 s (bands at 42 k-points) on 16 vCPUs (Intel Xeon), summing to 1.9 min.", "r²SCAN+SOC single point with band energies, 3 runs (30 atoms, 36 k-points): from 3.1 min (bands at 240 k-points) to 6.5 min (bands at 241 k-points) on 16 vCPUs (Intel Xeon), summing to 13 min.", "BoltzTraP2, band interpolation and Boltzmann transport, 3 runs (30 atoms, 11 bands): from 19 s to 30 s (both of those: 844 irreducible k-points) on 4 vCPUs (AMD EPYC), summing to 77 s.", "BoltzTraP2, band interpolation and search for valleys (30 atoms, 11 bands, 129 irreducible k-points): 2 s on 4 vCPUs (Intel Xeon).", "Together these used 4.0 vCPU-hours."]}}